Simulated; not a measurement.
{"formula": "Y6Au5", "space_group": "Immm", "property": "Bader charges", "method": {"name": "r²SCAN, with Bader's analysis of the density", "program": "our DFT code", "known_error": "In our tests on over 100 crystals, our DFT code's and VASP's mean charges of an element differed by 0.01 e in the median, and by about 0.3 e at most, in perchlorates, where our DFT code's match a calculation with all the electrons."}, "notes": ["Sites are numbered by element in the order of the structure's list, and are given only where an element's atoms differ by 0.05 e or more.", "A Bader charge is not an oxidation state: in a salt it's usually smaller, and in an alloy it also counts how the atoms share the space.", "Our own script averages the atoms' charges, and gives any maximum of the density on a bond between two like atoms of a non-metal or metalloid to those atoms.", "Electrons between the atoms, as in an electride, count as an atom's unless the density has a maximum there.", "The values leave out spin–orbit coupling."], "values": {"mean_charges_e": {"Y": 1.66, "Au": -2.0}, "charges_of_unlike_sites_e": {"Y1": 1.63, "Y2": 1.68, "Au1": -2.23, "Au2": -1.76, "Au3": -2.11}, "mean_basin_volumes_Å3": {"Y": 17.1, "Au": 33.9}}, "structure": {"cell": {"a": 5.026, "b": 7.163, "c": 15.102}, "sites": [["Y", "4g", 0, 0.249, 0], ["Y", "8l", 0, 0.2503, 0.3349], ["Au", "2b", 0, 0.5, 0.5], ["Au", "4i", 0, 0, 0.1723], ["Au", "4j", 0.5, 0, 0.3395]], "relaxed_in": "r²SCAN", "starting_structure": "a calculated one from the Alexandria database"}, "ground_state": {"method": "r²SCAN", "program": "our DFT code", "energy_above_hull_meV_per_atom": 80, "magnetic_order": "none"}, "run_times": {"this_property": ["Our DFT code, r²SCAN single point with Bader charges (11 atoms, 320 k-points): 64 s on 4 vCPUs (Intel Xeon)."]}}